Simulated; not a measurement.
{"formula": "Rb6Si10O23", "space_group": "Amm2", "property": "relaxed structure and formation energy", "method": {"name": "r²SCAN", "program": "dft", "known_error": "On oxides and halides in our tests, it missed measured formation enthalpies by 0.07 eV per atom and volumes by 1% on average. Its competing phases and elements may have used any of our builds. Put on one zero, their energies agreed within 0.13 meV per atom in nine of ten, but about one magnetic run in fifty ended in another state."}, "notes": ["A learned potential took the relaxation's first steps, and DFT finished it. No distortion of lower symmetry was looked for, except any that an order of spins or orbitals brings, so the crystal may be unstable against one.", "The hull is built from a list of measured and predicted phases of these elements, in the same method. Most of those were relaxed by a learned potential and then loosely by DFT, which in a few left the potential's cell as it was.", "A label such as Rb1 counts that element's sites, in the structure's order.", "The formation energy is relative to bcc Rb, diamond Si and O₂ molecules.", "The gap in r²SCAN is typically 20 to 30% too narrow, by our tests."], "values": {"formation_energy_eV_per_atom": -2.829, "energy_above_hull_meV_per_atom": 0, "cohesive_energy_eV_per_atom": 5.82, "band_gap_eV": 5.13, "gap_is_direct": false, "least_direct_gap_eV": 5.22, "density_g_per_cm3": 3.14, "volume_Å3_per_atom": 15.75, "magnetic_order": "none", "dimensions_of_bonding": 3, "is_polar": true, "nearest_neighbours_Å": {"Si–O": 1.57, "Rb–O": 2.97}, "neighbours": {"Rb1": "11 O (7 at 3.03 to 3.07 and 4 at 3.49 Å)", "Rb2": "8 O (4 at 3.06 and 4 at 3.24 Å) [distorted RbO₈ cube]", "Rb3": "10 O at 3.02 to 3.59 Å [3 more O at 3.88 to 3.89 Å]", "Rb4": "7 O at 2.97 to 3.15 Å [1 more O at 3.63 Å]", "Si1, Si2 and Si3": "4 O at 1.57 to 1.66 Å [SiO₄ tetrahedron, angles 99 to 117°]", "O1": "2 Si at 1.63 Å (160° apart) and 3 Rb (1 at 3.04 and 2 at 3.51 Å)", "O2 and O6": "1 Si at 1.57 Å and 4 Rb at 2.97 to 3.06 Å", "O3 and O7": "2 Si at 1.61 to 1.65 Å (138 to 139° apart) and 2 Rb at 3.07 to 3.49 Å", "O4 and O5": "2 Si at 1.61 to 1.66 Å (133 to 138° apart) and 1 Rb at 3.14 to 3.15 Å", "O8": "2 Si at 1.61 and 1.65 Å (133° apart) and 2 Rb at 3.15 and 3.59 Å"}, "shortest_distances_of_other_pairs_Å": {"Si–Si": 3.0, "Rb–Si": 3.55, "Rb–Rb": 3.87}, "lowest_mixture_of_other_formulas": [{"formula": "Rb2Si4O9", "space_group": "P-1", "share_of_atoms": 0.769, "formation_energy_eV_per_atom": -2.859, "structure_is_by_analogy": true}, {"formula": "Rb2Si2O5", "space_group": "P2_1/c", "share_of_atoms": 0.231, "formation_energy_eV_per_atom": -2.729, "structure_is_by_analogy": true}], "energy_above_that_mixture_meV_per_atom": 0}, "measured": ["Measured at an unlisted temperature: a = 8.055 Å, b = 16.290 Å and c = 9.348 Å (Monatshefte für Chemie 104, 854, 1973; COD 1528018). The relaxed volume is 0.1% larger. In the measured cell, the relaxed fractional coordinates put every atom within 0.14 Å of its measured place.", "Measured: volume 15.73 Å³/atom (diffraction)."], "structure": {"cell": {"a": 8.06, "b": 16.308, "c": 9.344}, "sites": [["Rb", "2a", 0, 0, 0], ["Rb", "2b", 0.5, 0, 0.0076], ["Rb", "4d", 0, 0.1215, 0.6356], ["Rb", "4e", 0.5, 0.1189, 0.6487], ["Si", "4c", 0.1997, 0, 0.3559], ["Si", "8f", 0.1906, 0.1955, 0.9734], ["Si", "8f", 0.3119, 0.1731, 0.2745], ["O", "2a", 0, 0, 0.3256], ["O", "4c", 0.2481, 0, 0.5184], ["O", "4d", 0, 0.1872, 0.0346], ["O", "4e", 0.5, 0.1854, 0.3337], ["O", "8f", 0.1906, 0.2147, 0.3906], ["O", "8f", 0.2493, 0.1208, 0.881], ["O", "8f", 0.2705, 0.077, 0.2582], ["O", "8f", 0.2999, 0.2159, 0.1191]], "relaxed_in": "r²SCAN", "before_relaxation": {"source": "a measured one from the Crystallography Open Database", "space_group": "Amm2", "cell": {"a": 8.055, "b": 16.29, "c": 9.348}, "sites": [["Rb", "2a", 0, 0, 0], ["Rb", "2b", 0.5, 0, 0.0072], ["Rb", "4d", 0, 0.1216, 0.6352], ["Rb", "4e", 0.5, 0.1194, 0.6454], ["Si", "4c", 0.1966, 0, 0.3556], ["Si", "8f", 0.1919, 0.1965, 0.9682], ["Si", "8f", 0.3108, 0.1721, 0.2728], ["O", "2a", 0, 0, 0.3324], ["O", "4c", 0.2473, 0, 0.5176], ["O", "4d", 0, 0.1838, 0.037], ["O", "4e", 0.5, 0.1792, 0.3216], ["O", "8f", 0.1992, 0.2123, 0.3869], ["O", "8f", 0.2527, 0.1221, 0.8772], ["O", "8f", 0.2698, 0.0772, 0.2618], ["O", "8f", 0.2975, 0.2155, 0.1174]]}}, "notes_on_the_results": {"notes": ["Through their 4 O, Si1 and Si2 each share corners with 3 Si (Si–O–Si 133 to 160°). Through its 4 O, Si3 shares corners with 4 Si (Si–O–Si 133 to 139°). That count leaves out Rb.", "Another structure of this formula, one from the Materials Project in space group Amm2 too but with its atoms arranged differently, lies 6 meV per atom above the crystal.", "The relaxed crystal is itself among the listed phases, one from the Materials Project, and the Materials Project or the COD lists a sample in its space group.", "No moments survive from a start with parallel spins.", "The band gap is indirect, from the zone-boundary point k = (0.5, 1, 0) to Γ. The least direct gap lies at Γ. Here k is in the reciprocal axes of the conventional cell."]}, "run_times": {"relaxation_and_ground_state": ["The learned potential PET-MAD, first guess at the structure, which DFT may not use (39 atoms): 15 s on 4 vCPUs (Intel Xeon).", "r²SCAN single point, 2 runs (39 atoms): 14 s (16 k-points, spin-polarised) and 21 s (72 k-points) on 16 vCPUs (AMD EPYC).", "r²SCAN relaxation (39 atoms, 16 k-points, 6 steps): 18 s on 16 vCPUs (AMD EPYC).", "r²SCAN single point with band energies, 2 runs (39 atoms, 16 k-points): 14 s (bands at 8 k-points) and 36 s (bands at 47 k-points) on 16 vCPUs (AMD EPYC).", "Together these used 28 vCPU-minutes."]}}